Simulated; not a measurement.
{"formula": "VO(PO4)", "space_group": "Cc", "property": "refractive index and optical absorption", "method": {"name": "r²SCAN by independent particles, moved to HSE06's gap, without excitons, local fields, phonons or spin–orbit coupling", "program": "dft", "known_error": "In our tests on 54 crystals with direct gaps over 1.2 eV, it missed the refractive index measured below the gap by 3% on average, while Abbe numbers were about a quarter too high, and absorption near the edge was often only half the measured."}, "notes": ["The onsets share the error of HSE06's gap. In our tests on 25 oxides of early transition metals to which it gave 2 to 4 eV, HSE06 missed the measured gap, mostly an edge of absorption, by 0.4 eV on average, and was usually too wide.", "The remaining notes are on the crystal's structure and ground state.", "A crystal with this formula and space group has been made, but this one began from another, predicted structure, and needn't have the same arrangement of atoms.", "In our tests on thirteen oxides of pentavalent V, the gap in r²SCAN was from 13% narrower than the measured one to 30% wider, and more often wider."], "caution": "The crystal's structure or ground state is in some doubt; see the notes after the results.", "structure": {"cell": {"a": 7.241, "b": 6.946, "c": 7.253, "beta": 116.18}, "sites": [["V", "4a", 0, 0.2307, 0], ["P", "4a", 0.2083, 0.3754, 0.7094], ["O", "4a", 0.0482, 0.4935, 0.0433], ["O", "4a", 0.0989, 0.2445, 0.7982], ["O", "4a", 0.1932, 0.1547, 0.1931], ["O", "4a", 0.3059, 0.2462, 0.6057], ["O", "4a", 0.3739, 0.5044, 0.3789]], "relaxed_in": "r²SCAN", "starting_structure": "a calculated one from the Materials Project"}, "values": {"refractive_index_at_long_wavelengths": 2.05, "electronic_permittivity": 4.2, "refractive_index_at_589_nm": 2.14, "refractive_index_at_589_nm_by_polarisation": {"at 25° from c": 2.1, "at 51° from a": 2.16, "along b": 2.17}, "birefringence_at_long_wavelengths": 0.071, "birefringence_at_589_nm": 0.069, "abbe_number": 14, "onset_of_direct_absorption_at_1_per_μm_eV": 3.43, "onset_above_band_gap_eV": 0.12, "onset_of_direct_absorption_at_10_per_μm_eV": 3.71, "direct_absorption_at_589_nm_per_μm": 0, "efficiency_of_an_ideal_solar_cell_0.5_μm_thick_by_direct_absorption_percent": 1.6}, "ground_state": {"method": "r²SCAN", "program": "dft", "energy_above_hull_meV_per_atom": 0, "magnetic_order": "none"}, "notes_on_the_results": {"notes": ["Every transition is moved up by 1.28 eV, which makes the least direct gap 3.34 eV, as in HSE06. The band gap in HSE06 is 3.31 eV, and without phonons nothing is absorbed between the two.", "The transition across r²SCAN's least direct gap, at Γ, is weak: its Kane energy 2|p|²/m is 0.03 eV, as a mean over polarisations. No transition at that point up to 3.0 eV higher has a mean Kane energy of 1 eV.", "The polarisations' onsets lie close together: their spread, from where one reaches 1 per μm to where all do, is 0.05 eV.", "Up to 10 eV, the mean ε₂, smoothed by 0.1 eV, has 5 peaks, of which the lowest in energy and the most prominent are 4.7 at 4.2 eV, 4.0 at 5.3 eV, 4.3 at 6.4 eV and 3.2 at 8.8 eV.", "The remaining notes are on the crystal's structure and ground state.", "The crystal's relaxation moved far from the starting structure."]}, "run_times": {"this_property": ["HSE06 single point with band energies (14 atoms, 75 k-points, bands at 5 k-points): 40 s on 16 vCPUs (Intel Xeon).", "r²SCAN single point with independent-particle optics (14 atoms, 128 k-points, 64-point k-mesh for the optics, 96 bands, k·p interpolation between the k-points): 77 s on 4 vCPUs (Intel Xeon).", "r²SCAN single point with independent-particle optics (14 atoms, 128 k-points, 1 k-point for the optics, 30 empty bands): 35 s on 4 vCPUs (Intel Xeon).", "Together these used 18 vCPU-minutes."]}}